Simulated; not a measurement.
{"material": "amorphous SiO₂/largely crystalline HfO₂ with an oxide layer of 50% Ga and 50% Yb", "family": "dipole layers between amorphous silica and largely crystalline hafnia", "design": {"dopant": "Ga", "codopant": "Yb", "share": 50}, "added_cations_1e14_per_cm2": {"Ga": 3.63, "Yb": 3.63}, "method": "Learned potentials made this structure. NEP89 quenched the two films, and PET-MAD relaxed them, and then, with every mass set to 25 u, melted the middle of the stack at 5000 K, held it at 3200 K for 4.5 ps, cooled it to 1400 K in 9 ps and then to 100 K, and relaxed it. r²SCAN in VASP at 420 eV (PAW, Γ point, dipole correction) then relaxed it for up to 12 steps, towards 0.12 eV/Å. Atoms tagged 0 stayed where the potentials put them, and those tagged 2 moved as one body. A threshold shift is the vacuum step of a blank, which is the same stack with a layer of HfO₂, less this stack's. The learned potential is poor for open 4f shells, so it melted Lu in place of Yb, and only the DFT relaxation tells the two apart. There Yb is trivalent, with its 4f electrons held in the core, so their levels are left out of the gap. Our DFT code has no PAW file of Eu, Gd or Yb with 4f in the core, so VASP calculated these cells. The undoped ones are our DFT code's.", "check_against_measurements": "This method missed its check: for six elements, differences between mean shifts were 0.32 V off, where 0.25 was allowed and predicting no change gives 0.44. That supports a large change's direction, and not its size. The other quantities are unchecked. No measured shift was compared for Ga. No measured shift was compared for Yb.", "limits": "There is no silicon channel, gate metal or fixed charge, and the layer was put at the interface by hand. The potentials have no explicit long-range electrostatics. PET-MAD's energies favour large dipoles more than r²SCAN's do, so it probably exaggerates differences between layers. The slab's free faces can set its gap. The melt's height is fixed by an assumed volume for each oxide, which the added thickness mostly repeats.", "note": "This is one small glass. Its step scatters from glass to glass by 0.6 to 1.2 V, depending on the layer, so only the mean of many is a prediction. A state's shares are of its weight inside VASP's PAW spheres, and another division would give other shares.", "zero_of_the_shifts": "The blank only adds HfO₂ to HfO₂, which should shift nothing, yet its vacuum step lies 0.26 ± 0.05 V from that of the stack with no layer, for an unknown cause. So the zero of these shifts is unsure by about that much, and those from the blank were mostly more negative than the measured ones.", "threshold_shift_of_all_cells_V": {"mean": 0.029, "standard_error": 0.077, "cells": 128, "mean_from_the_stack_with_no_layer": 0.294}, "r2SCAN": {"vacuum_step_hafnia_less_silica_eV": -1.877, "slab_gap_eV": 2.841, "highest_filled_state_shares": {"Si": 0.01, "O": 0.99, "Hf": 0.0, "Yb": 0.0, "Ga": 0.0}, "lowest_empty_state_shares": {"Si": 0.01, "O": 0.16, "Hf": 0.78, "Yb": 0.03, "Ga": 0.03}, "threshold_shift_V": 0.629, "largest_force_left_eV_per_angstrom": 0.231, "dopants": {"Ga": {"effective_coordination_number": 4.03, "oxygen_bond_angstrom": 1.868, "share_of_its_oxygens_on_Si": 0.64, "share_of_its_oxygens_on_Hf": 0.21}, "Yb": {"effective_coordination_number": 5.23, "oxygen_bond_angstrom": 2.215, "share_of_its_oxygens_on_Si": 0.57, "share_of_its_oxygens_on_Hf": 0.48}}, "Si_O_Si_bridges": 40, "oxygens_on_one_Si": 17, "O_O_bonds": 0}, "structure_from_the_learned_potentials": {"cell_angstrom": [10.5, 10.5, 29.0], "elements": "Si O O O O O O Si O Si O O Si O Si Si O O O O O O O Si O Si Si Si O Si O O Si O Si O O O Si Si O O O O O O Si Si O O O O O O Si Si O O O O O Si Si O O O O Si O Si O Si Hf O O Hf O O Hf Hf Hf O O Hf O O Hf O O O O O O Hf Hf O O Hf O O O O O O O O Hf O O Hf O O Hf Hf O O Hf O O O O O O Hf O Hf O O O Hf O O O Hf Hf Hf Hf O O O O O Hf Hf Yb Yb O Yb O O O O O O Ga O O O Yb Ga O O Ga Ga", "tags": "11101010101011101001100101010110001111101001011000011100110100110100000121111222111222112121221211121112111222122122121122212111121221212121222211111111111111111111", "positions_angstrom": [[7.513, 1.363, 11.14], [1.975, 10.078, 10.695], [5.418, 4.398, 11.023], [4.388, 4.452, 6.269], [1.676, 9.553, 13.054], [7.135, 4.186, 6.202], [1.308, 1.666, 12.875], [8.097, 5.47, 6.577], [7.45, 7.563, 12.606], [2.338, 1.19, 6.013], [6.365, 1.308, 10.0], [5.652, 2.505, 7.646], [4.036, 7.981, 9.222], [8.993, 7.667, 9.194], [10.482, 7.268, 13.96], [0.326, 8.301, 8.638], [10.367, 8.023, 12.504], [5.387, 7.601, 8.247], [7.51, 8.94, 7.18], [4.932, 2.918, 13.751], [2.322, 7.463, 11.612], [2.685, 3.723, 7.981], [7.8, 0.941, 7.771], [8.878, 4.155, 11.603], [9.202, 10.196, 5.625], [6.106, 1.839, 13.922], [0.176, 9.542, 5.956], [1.372, 8.776, 11.582], [9.549, 5.746, 5.876], [3.474, 0.139, 10.545], [10.193, 3.658, 12.443], [5.148, 8.707, 5.985], [6.307, 1.23, 8.418], [0.181, 9.492, 7.57], [2.427, 0.489, 13.148], [7.037, 6.349, 10.172], [0.297, 8.581, 10.252], [4.336, 6.572, 10.097], [8.483, 6.15, 9.459], [5.132, 10.328, 6.241], [4.762, 5.293, 16.179], [1.743, 5.409, 6.041], [5.978, 4.854, 8.483], [6.722, 1.33, 12.55], [0.517, 6.892, 7.848], [3.44, 1.514, 9.631], [5.601, 5.566, 9.905], [0.481, 6.482, 6.274], [0.49, 7.967, 5.488], [2.345, 2.781, 5.556], [3.814, 0.568, 5.696], [4.417, 9.368, 10.12], [2.565, 8.171, 8.644], [8.245, 2.818, 10.974], [2.765, 4.144, 6.411], [6.256, 7.944, 6.916], [9.356, 5.311, 10.574], [4.208, 5.787, 13.549], [8.501, 5.274, 8.153], [3.725, 0.637, 12.133], [6.557, 0.323, 5.578], [7.849, 10.387, 6.509], [4.97, 6.33, 14.919], [8.48, 0.103, 11.12], [1.267, 0.123, 5.384], [1.167, 2.735, 9.857], [5.297, 0.058, 7.867], [2.272, 2.344, 8.726], [1.971, 1.234, 7.597], [5.749, 4.013, 7.092], [7.004, 6.656, 6.297], [7.739, 6.258, 13.432], [10.045, 2.366, 23.181], [2.089, 7.7, 19.945], [9.195, 2.474, 18.895], [8.165, 5.97, 19.251], [7.743, 0.368, 19.98], [3.647, 4.115, 23.608], [2.204, 7.614, 22.086], [4.795, 5.863, 23.174], [3.805, 2.054, 18.823], [7.478, 4.208, 19.99], [5.415, 1.064, 19.286], [10.043, 5.865, 23.19], [6.045, 5.864, 21.589], [6.087, 0.613, 23.555], [0.512, 2.242, 19.518], [1.511, 4.144, 20.014], [8.895, 7.617, 23.616], [3.888, 1.535, 16.936], [8.898, 0.622, 23.616], [6.112, 9.822, 17.288], [8.896, 4.114, 23.611], [4.794, 9.361, 23.18], [9.132, 9.258, 19.481], [0.794, 9.359, 21.604], [7.834, 4.803, 12.677], [7.322, 4.238, 16.117], [9.677, 7.278, 19.943], [0.838, 4.117, 23.554], [7.345, 7.969, 19.673], [2.605, 4.308, 12.145], [2.154, 5.743, 17.821], [3.322, 9.362, 21.792], [7.246, 5.553, 17.555], [2.385, 0.914, 19.882], [0.897, 6.084, 19.524], [8.574, 2.367, 21.792], [0.838, 0.616, 23.554], [7.46, 7.616, 22.082], [4.95, 7.293, 18.811], [3.646, 7.614, 23.607], [10.046, 9.365, 23.191], [7.248, 2.262, 19.395], [8.573, 9.368, 21.805], [3.319, 5.864, 21.791], [5.59, 9.185, 19.134], [0.801, 2.364, 21.599], [3.703, 9.512, 18.307], [4.46, 3.927, 18.896], [0.793, 5.868, 21.602], [3.325, 2.363, 21.798], [6.088, 4.12, 23.554], [7.378, 0.702, 16.386], [3.647, 0.612, 23.61], [4.155, 5.677, 18.059], [7.358, 2.539, 14.765], [5.881, 0.55, 14.957], [1.602, 2.667, 17.861], [7.461, 0.617, 22.088], [9.906, 5.289, 18.371], [8.572, 5.867, 21.801], [6.086, 7.61, 23.55], [10.318, 9.696, 16.466], [7.458, 4.117, 22.082], [1.825, 9.536, 19.034], [4.794, 2.364, 23.187], [4.622, 7.834, 15.302], [6.048, 2.37, 21.604], [1.572, 10.489, 16.974], [0.837, 7.616, 23.564], [6.048, 9.36, 21.597], [2.209, 4.113, 22.082], [2.21, 0.613, 22.083], [8.693, 8.576, 11.194], [0.685, 4.381, 16.81], [0.255, 8.574, 18.122], [4.258, 9.851, 16.089], [9.224, 4.033, 15.826], [0.055, 0.216, 19.495], [9.236, 0.688, 15.445], [8.593, 9.883, 17.557], [0.012, 8.319, 15.173], [2.93, 0.568, 14.701], [2.202, 1.615, 16.171], [6.998, 2.477, 17.338], [9.138, 6.388, 14.235], [6.615, 5.87, 14.641], [9.857, 2.492, 14.329], [1.314, 3.039, 11.627], [1.226, 6.234, 14.083], [1.12, 2.852, 15.353], [2.462, 6.104, 12.745], [4.45, 4.122, 12.486]]}, "structure_after_r2SCAN": {"cell_angstrom": [10.5, 10.5, 29.0], "elements": "Si O O O O O O Si O Si O O Si O Si Si O O O O O O O Si O Si Si Si O Si O O Si O Si O O O Si Si O O O O O O Si Si O O O O O O Si Si O O O O O Si Si O O O O Si O Si O Si Hf O O Hf O O Hf Hf Hf O O Hf O O Hf O O O O O O Hf Hf O O Hf O O O O O O O O Hf O O Hf O O Hf Hf O O Hf O O O O O O Hf O Hf O O O Hf O O O Hf Hf Hf Hf O O O O O Hf Hf Yb Yb O Yb O O O O O O Ga O O O Yb Ga O O Ga Ga", "tags": "11101010101011101001100101010110001111101001011000011100110100110100000121111222111222112121221211121112111222122122121122212111121221212121222211111111111111111111", "positions_angstrom": [[7.683, 1.628, 11.046], [2.022, 10.22, 10.705], [5.609, 4.545, 11.069], [4.388, 4.452, 6.269], [1.892, 9.762, 13.093], [7.135, 4.186, 6.202], [1.536, 1.883, 12.872], [8.097, 5.47, 6.577], [7.619, 7.806, 12.448], [2.338, 1.19, 6.013], [6.464, 1.415, 9.991], [5.652, 2.505, 7.646], [4.048, 7.999, 9.233], [9.085, 7.803, 9.101], [10.618, 7.566, 14.03], [0.326, 8.301, 8.638], [10.513, 8.311, 12.562], [5.387, 7.601, 8.247], [7.51, 8.94, 7.18], [5.246, 3.294, 13.835], [2.405, 7.621, 11.664], [2.685, 3.723, 7.981], [7.8, 0.941, 7.771], [9.072, 4.375, 11.488], [9.202, 10.196, 5.625], [6.495, 2.294, 13.885], [0.176, 9.542, 5.956], [1.467, 8.94, 11.625], [9.549, 5.746, 5.876], [3.544, 0.213, 10.496], [10.403, 3.902, 12.316], [5.148, 8.707, 5.985], [6.307, 1.23, 8.418], [0.181, 9.492, 7.57], [2.665, 0.692, 13.116], [7.115, 6.471, 10.068], [0.392, 8.637, 10.259], [4.393, 6.618, 10.134], [8.564, 6.278, 9.377], [5.132, 10.328, 6.241], [5.003, 5.85, 16.167], [1.743, 5.409, 6.041], [5.978, 4.854, 8.483], [6.963, 1.738, 12.481], [0.517, 6.892, 7.848], [3.502, 1.566, 9.567], [5.687, 5.651, 9.876], [0.481, 6.482, 6.274], [0.49, 7.967, 5.488], [2.345, 2.781, 5.556], [3.814, 0.568, 5.696], [4.44, 9.405, 10.096], [2.575, 8.176, 8.666], [8.417, 3.076, 10.803], [2.765, 4.144, 6.411], [6.256, 7.944, 6.916], [9.531, 5.555, 10.482], [4.356, 6.114, 13.566], [8.501, 5.274, 8.153], [3.894, 0.773, 12.03], [6.557, 0.323, 5.578], [7.849, 10.387, 6.509], [5.226, 6.76, 14.837], [8.653, 0.363, 11.052], [1.267, 0.123, 5.384], [1.214, 2.764, 9.88], [5.297, 0.058, 7.867], [2.272, 2.344, 8.726], [1.971, 1.234, 7.597], [5.749, 4.013, 7.092], [7.004, 6.656, 6.297], [7.916, 6.527, 13.3], [10.521, 3.074, 22.954], [2.562, 8.376, 19.758], [9.674, 3.173, 18.724], [8.644, 6.642, 18.988], [8.243, 1.074, 19.785], [4.123, 4.822, 23.38], [2.681, 8.321, 21.859], [5.272, 6.571, 22.947], [4.297, 2.668, 18.61], [7.973, 4.917, 19.773], [5.898, 1.704, 19.113], [10.519, 6.573, 22.962], [6.521, 6.572, 21.362], [6.563, 1.321, 23.328], [1.001, 2.943, 19.291], [1.999, 4.851, 19.805], [9.372, 8.324, 23.389], [4.377, 2.092, 16.738], [9.375, 1.33, 23.389], [6.6, 10.36, 17.182], [9.372, 4.822, 23.384], [5.27, 10.068, 22.952], [9.628, 9.942, 19.353], [1.271, 10.066, 21.377], [8.085, 5.064, 12.593], [7.859, 4.728, 15.97], [10.124, 7.941, 19.743], [1.314, 4.824, 23.327], [7.819, 8.651, 19.521], [2.774, 4.522, 12.192], [2.601, 6.439, 17.651], [3.799, 10.07, 21.565], [7.756, 6.144, 17.297], [2.862, 1.599, 19.683], [1.346, 6.782, 19.294], [9.05, 3.074, 21.565], [1.315, 1.323, 23.327], [7.936, 8.323, 21.855], [5.434, 7.924, 18.668], [4.123, 8.321, 23.379], [10.522, 10.072, 22.964], [7.729, 2.956, 19.227], [9.05, 10.075, 21.578], [3.795, 6.572, 21.564], [6.061, 9.814, 19.009], [1.278, 3.072, 21.371], [4.172, 10.153, 18.162], [4.957, 4.522, 18.762], [1.269, 6.576, 21.375], [3.802, 3.07, 21.57], [6.564, 4.828, 23.327], [7.845, 1.219, 16.297], [4.124, 1.319, 23.383], [4.567, 6.3, 18.019], [7.794, 3.009, 14.642], [6.352, 0.995, 14.904], [2.105, 3.343, 17.648], [7.937, 1.324, 21.861], [10.392, 5.976, 18.129], [9.048, 6.574, 21.574], [6.563, 8.318, 23.323], [10.756, 10.186, 16.331], [7.934, 4.824, 21.855], [2.294, 10.221, 18.856], [5.27, 3.071, 22.96], [5.008, 8.313, 15.127], [6.524, 3.078, 21.377], [1.956, 11.1, 16.844], [1.313, 8.324, 23.337], [6.524, 10.067, 21.37], [2.685, 4.821, 21.854], [2.686, 1.32, 21.856], [8.85, 8.832, 11.09], [1.213, 5.085, 16.48], [0.748, 9.2, 18.015], [4.746, 10.34, 15.969], [9.738, 4.446, 15.73], [0.526, 0.916, 19.298], [9.671, 1.135, 15.304], [9.087, 10.464, 17.44], [0.181, 8.608, 15.239], [3.295, 0.903, 14.608], [2.678, 2.177, 16.0], [7.487, 3.038, 17.188], [9.244, 6.713, 14.224], [6.798, 6.169, 14.495], [10.34, 2.902, 14.256], [1.538, 3.233, 11.581], [1.345, 6.476, 14.222], [1.648, 3.431, 15.135], [2.592, 6.302, 12.827], [4.634, 4.409, 12.542]]}, "run_times": ["melt and quench of 2 cells with the learned potential PET-MAD, 64 runs (164 atoms): 2,583 to 5,877 s each on 4 vCPUs (AMD EPYC, Intel Xeon).", "r²SCAN relaxation in VASP, 128 runs (164 atoms): 961 to 6,635 s each on 16 vCPUs (AMD EPYC, Intel Xeon).", "HSE06 single point in VASP, 4 runs (164 atoms): 1,147 to 1,885 s each on 16 vCPUs (AMD EPYC, Intel Xeon)."]}